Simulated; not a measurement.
{"formula": "BeP2N4", "space_group": "R-3", "property": "band gap under pressure", "method": {"name": "r²SCAN, from cells of slightly less and more volume with the shape and atoms relaxed, at 0 K", "program": "dft", "known_error": "In our tests of r²SCAN on nine mostly stiff crystals without moments, the gap's dE/d ln V was on average 1.0 eV from the measured one and its dE/dP 7 meV per GPa, though a soft crystal's error per GPa can be many times that."}, "notes": ["The remaining notes are on the crystal's structure and ground state.", "The gap in r²SCAN is typically 20 to 30% too narrow, by our tests."], "values": {"gap_slope_with_pressure_meV_per_GPa": 7.9, "gap_slope_with_log_volume_eV": -1.89, "least_direct_gap_slope_with_log_volume_eV": -1.88, "hydrostatic_bulk_modulus_GPa": 238}, "structure": {"cell": {"a": 12.703, "c": 8.348}, "sites": [["Be", "18f", 0.018, 0.2116, 0.2498], ["P", "18f", 0.0133, 0.2094, 0.9172], ["P", "18f", 0.0184, 0.2127, 0.5828], ["N", "18f", 0.0009, 0.6631, 0.7507], ["N", "18f", 0.0803, 0.2042, 0.7515], ["N", "18f", 0.0893, 0.2114, 0.0748], ["N", "18f", 0.0943, 0.2125, 0.4253]], "relaxed_in": "r²SCAN", "starting_structure": "a calculated one from the Materials Project"}, "ground_state": {"method": "r²SCAN", "program": "dft", "energy_above_hull_meV_per_atom": 0, "band_gap_eV": 4.72, "magnetic_order": "none"}, "notes_on_the_results": {"notes": ["With 2% less and more volume (steps of 0.02 in ln V), and the shape and atoms relaxed, the pressure changes by +4.95 and −4.56 GPa, which is a bulk modulus of 238 GPa. Each 1% of volume changes a by 0.34% and c by 0.32%.", "The r²SCAN gap changes by +38 meV when squeezed and by −37 meV when stretched, so dE/d ln V is −1.89 eV and dE/dP is 7.9 meV per GPa.", "The least direct gap changes by +38 meV when squeezed and by −37 meV when stretched, so its dE/d ln V is −1.88 eV and its dE/dP is 7.9 meV per GPa."]}, "run_times": {"this_property": ["r²SCAN relaxation in a fixed cell, 5 runs (42 atoms, 5×5×5 k-mesh): from 17 s (3 steps) to 22 s (5 steps) on 16 vCPUs (AMD EPYC), summing to 98 s.", "r²SCAN single point with band energies, 3 runs (42 atoms, 3×3×3 k-mesh, bands at 17 k-points): 8 to 10 s each on 16 vCPUs (AMD EPYC), summing to 27 s.", "Together these used 33 vCPU-minutes."]}}